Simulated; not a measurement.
{"formula": "LaPd2Zn10", "space_group": "Fmmm", "property": "electric field gradients and quadrupole couplings", "method": {"name": "r²SCAN", "program": "our DFT code", "known_error": "In our tests on 74 crystals, 83 quadrupole couplings of various elements lay typically 10% from the measured ones, and within 25% four times in five, though small ones can be far off."}, "notes": ["The gradients are for atoms at rest. Vzz is the tensor's principal value of largest size. A coupling is the size of eQVzz/h, for the isotope's tabulated quadrupole moment Q (Stone, IAEA, INDC(NDS)-0833, 2021). A site's number counts its element's sites in the structure's order.", "The gradient at Pd is what is left of large parts that cancel. In our repeats of gradients over 0.3 × 10²¹ V/m² that passed our other checks, our DFT code's and VASP's sizes differed by over a quarter at 3 of 36 sites of Pd and 12 of 55 of Pt."], "caution": "Some of these results are doubtful; see the notes after them.", "structure": {"cell": {"a": 5.293, "b": 12.531, "c": 12.632}, "sites": [["La", "4a", 0, 0, 0], ["Pd", "8d", 0.25, 0, 0.25], ["Zn", "8e", 0.25, 0.25, 0], ["Zn", "16m", 0, 0.1129, 0.3868], ["Zn", "16m", 0, 0.1741, 0.1801]], "relaxed_in": "r²SCAN", "starting_structure": "a calculated one from the Alexandria database"}, "values": {"sites": {"La": {"Vzz_1e21_V_per_m2": -9.47, "asymmetry": 0.84, "Vzz_axis": "along c", "isotope": "139La", "quadrupole_coupling_size_MHz": 47.2, "highest_NQR_line_MHz": 9.34}, "Pd": {"Vzz_1e21_V_per_m2": -6.78, "asymmetry": 0.3, "isotope": "105Pd", "quadrupole_coupling_size_MHz": 108, "highest_NQR_line_MHz": 31.9}, "Zn1": {"Vzz_1e21_V_per_m2": -1.84, "asymmetry": 0.28, "isotope": "67Zn", "quadrupole_coupling_size_MHz": 5.44, "highest_NQR_line_MHz": 1.61}, "Zn2": {"Vzz_1e21_V_per_m2": -3.42, "asymmetry": 0.79, "isotope": "67Zn", "quadrupole_coupling_size_MHz": 10.1, "highest_NQR_line_MHz": 2.76}, "Zn3": {"Vzz_1e21_V_per_m2": 3.27, "asymmetry": 0.62, "isotope": "67Zn", "quadrupole_coupling_size_MHz": 9.65, "highest_NQR_line_MHz": 2.72}}}, "ground_state": {"method": "r²SCAN", "program": "our DFT code", "energy_above_hull_meV_per_atom": 88, "magnetic_order": "none"}, "notes_on_the_results": {"notes": ["At Pd, Zn1, Zn2 and Zn3, a coarser mesh of k-points may change the gradient by up to a quarter, or by 0.04 × 10²¹ V/m² where it is small.", "Where the asymmetry is near 1, Vzz's sign and axis say little."]}, "run_times": {"this_property": ["Our DFT code, r²SCAN single point with electric field gradients, 2 runs (13 atoms): 9 s (500 k-points) and 27 s (864 k-points) on 16 vCPUs."]}}